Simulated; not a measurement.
{"formula": "RbTa(PO4)2", "space_group": "C2/m", "property": "relaxed structure and formation energy", "method": {"name": "r²SCAN", "program": "dft", "known_error": "On oxides and halides in our tests, it missed measured formation enthalpies by 0.07 eV per atom and volumes by 1% on average. Its competing phases and elements may have used any of our builds. Put on one zero, their energies agreed within 0.13 meV per atom in nine of ten, but about one magnetic run in fifty ended in another state."}, "notes": ["The values with spin–orbit coupling rest on a further run, with no atom moved. All the others leave it out.", "The hull is built from a list of measured and predicted phases of these elements, in the same method. Most of those were relaxed by a learned potential and then loosely by DFT, which in a few left the potential's cell as it was.", "In our tests the cohesive energies of 22 transition metals missed by 0.4 eV per atom on average, and a compound carries its elements' errors in proportion.", "A label such as O1 counts that element's sites, in the structure's order.", "The formation energy is relative to bcc Rb, bcc Ta, black P (measured enthalpies usually start from red P or else from white P, which lies higher) and O₂ molecules.", "Our list of phases has no other structure of this formula, so none was compared.", "In a wide-gap oxide of Ti, V, Nb, Ta, Mo or W, the gap in r²SCAN is typically 0 to 15% below the measured edge of absorption, by our tests."], "caution": "Some of these results are doubtful; see the notes after them.", "structure": {"cell": {"a": 8.641, "b": 5.24, "c": 8.418, "beta": 93.38}, "sites": [["Rb", "2a", 0, 0, 0], ["Ta", "2c", 0, 0, 0.5], ["P", "4i", 0.3578, 0, 0.7027], ["O", "4i", 0.2149, 0, 0.5807], ["O", "4i", 0.3182, 0, 0.8708], ["O", "8j", 0.0446, 0.2632, 0.3416]], "relaxed_in": "r²SCAN", "before_relaxation": {"source": "a calculated one from the Materials Project", "space_group": "C2/m", "cell": {"a": 8.751, "b": 5.286, "c": 8.581, "beta": 93.2}, "sites": [["Rb", "2a", 0, 0, 0], ["Ta", "2c", 0, 0, 0.5], ["P", "4i", 0.3564, 0, 0.7013], ["O", "4i", 0.2124, 0, 0.5835], ["O", "4i", 0.3192, 0, 0.8684], ["O", "8j", 0.0473, 0.2633, 0.3441]]}}, "values": {"formation_energy_eV_per_atom": -2.676, "energy_above_hull_meV_per_atom": 0, "cohesive_energy_eV_per_atom": 5.86, "band_gap_eV": 3.95, "gap_is_direct": false, "least_direct_gap_eV": 4.06, "density_g_per_cm3": 3.98, "volume_Å3_per_atom": 15.85, "magnetic_order": "none", "formation_energy_with_spin_orbit_eV_per_atom": -2.675, "band_gap_with_spin_orbit_eV": 3.87, "least_direct_gap_with_spin_orbit_eV": 3.98, "dimensions_of_bonding": 3, "is_polar": false, "nearest_neighbours_Å": {"P–O": 1.48, "Ta–O": 1.94, "Rb–O": 3.02}, "neighbours": {"Rb": "10 O (2 at 3.02, 4 at 3.19 and 4 at 3.21 Å)", "Ta": "6 O (2 at 1.94 and 4 at 1.97 Å) [TaO₆ octahedron]", "P": "4 O (1 at 1.48 and 3 at 1.56 Å)", "O1": "1 P at 1.56 Å and 1 Ta at 1.94 Å (P–O–Ta 159°)", "O2": "1 P at 1.48 Å and 3 Rb (1 at 3.02 and 2 at 3.21 Å)", "O3": "1 P at 1.56 Å, 1 Ta at 1.97 Å (P–O–Ta 148°) and 1 Rb at 3.19 Å"}, "lowest_mixture_of_other_formulas": [{"formula": "TaO(PO4)", "space_group": "Pnma", "share_of_atoms": 0.583, "formation_energy_eV_per_atom": -2.812, "structure_is_from": "the Materials Project"}, {"formula": "RbPO3", "space_group": "P2_1/c", "share_of_atoms": 0.417, "formation_energy_eV_per_atom": -2.446, "structure_is_from": "the Materials Project"}], "energy_above_that_mixture_meV_per_atom": -17}, "notes_on_the_results": {"notes": ["A learned potential took the relaxation's first steps, and DFT finished it. Its relaxation looked for no distortion of lower symmetry, except any that an order of spins or orbitals brings. A separate calculation of its harmonic phonons, in the same method, gave an imaginary mode. That may mean that the crystal would distort at 0 K. These values are for the structure as given.", "Through its 6 O, Ta shares corners with 6 P. Through its 4 O, P shares corners with 3 Ta. That count leaves out Rb.", "The relaxed crystal is itself among the listed phases, one from the Materials Project, and the Materials Project or the COD lists a sample in its space group.", "No moments survive from a start with parallel spins.", "The band gap is indirect, from the zone-boundary point k = (1, 0, 0) to Γ. The least direct gap lies at the zone-boundary point k = (1, 0, 0). Here k is in the reciprocal axes of the conventional cell."]}, "run_times": {"relaxation_and_ground_state": ["r²SCAN single point, 3 runs (12 atoms): from 9 s (36 k-points) to 13 s (243 k-points) on 4 vCPUs (AMD EPYC), summing to 32 s.", "r²SCAN relaxation (12 atoms, 48 k-points, 4 steps): 18 s on 4 vCPUs (AMD EPYC).", "r²SCAN single point with band energies (12 atoms, 48 k-points, bands at 103 k-points): 6 s on 16 vCPUs (AMD EPYC).", "r²SCAN single point with band energies (12 atoms, 48 k-points, bands at 25 k-points): 17 s on 4 vCPUs (AMD EPYC).", "r²SCAN+SOC single point with band energies (12 atoms, 36 k-points, bands at 11 k-points): 6 s on 16 vCPUs (AMD EPYC).", "Together these used 7.7 vCPU-minutes."]}}